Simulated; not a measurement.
{"formula": "Zr3Sn4Sb2", "space_group": "C2", "property": "electric field gradients and quadrupole couplings", "method": {"name": "r²SCAN", "program": "dft", "known_error": "In our tests on 74 crystals, 83 quadrupole couplings of various elements lay typically 10% from the measured ones, and within 25% four times in five, though small ones can be far off."}, "notes": ["The gradients are for atoms at rest. Vzz is the tensor's principal value of largest size. A coupling is the size of eQVzz/h, for the isotope's tabulated quadrupole moment Q (Stone, IAEA, INDC(NDS)-0833, 2021). A site's number counts its element's sites in the structure's order.", "Spin–orbit coupling is left out, which can move the gradients at and beside Sn and Sb. In our tests it moved some heavy elements' by next to nothing, and Bi's in Bi₂Se₃ by over half."], "caution": "Some of these results are doubtful; see the notes after them.", "values": {"sites": {"Zr1": {"Vzz_1e21_V_per_m2": -0.86, "asymmetry": 0.51, "isotope": "91Zr", "quadrupole_coupling_size_MHz": 3.67, "highest_NQR_line_MHz": 1.05}, "Zr2": {"Vzz_1e21_V_per_m2": -2.18, "asymmetry": 0.14, "isotope": "91Zr", "quadrupole_coupling_size_MHz": 9.26, "highest_NQR_line_MHz": 2.77}, "Sn1": {"Vzz_1e21_V_per_m2": -10.5, "asymmetry": 0.84}, "Sn2": {"Vzz_1e21_V_per_m2": -14.5, "asymmetry": 0.96}, "Sn3": {"Vzz_1e21_V_per_m2": -15.7, "asymmetry": 0.51}, "Sb": {"Vzz_1e21_V_per_m2": -14.9, "asymmetry": 0.98, "isotope": "121Sb", "quadrupole_coupling_size_MHz": 196, "highest_NQR_line_MHz": 51.9}}}, "structure": {"cell": {"a": 5.56, "b": 9.654, "c": 7.633, "beta": 90.4}, "sites": [["Zr", "2a", 0, 0, 0], ["Zr", "4c", 0.2428, 0.2418, 0.6623], ["Sn", "2a", 0, 0.331, 0], ["Sn", "2a", 0, 0.6678, 0], ["Sn", "4c", 0.2458, 0.9086, 0.6695], ["Sb", "4c", 0.2454, 0.5751, 0.6673]], "relaxed_in": "r²SCAN", "starting_structure": "a calculated one from the Materials Project"}, "ground_state": {"method": "r²SCAN", "program": "dft", "energy_above_hull_meV_per_atom": 20, "magnetic_order": "none"}, "notes_on_the_results": {"notes": ["By Löwdin's projections, Sb's p orbital along the axis of Vzz holds 1.20 electrons, and the two across it 1.08 each on average. These counts move charge from anions to cations, so they compare only between sites with like neighbours, and to about 0.03 electron. In our tests an imbalance of under 0.2 electron followed the gradient poorly.", "At Zr1, Zr2, Sn1, Sn2 and Sn3, a coarser mesh of k-points may change the gradient by up to a quarter, or by 0.04 × 10²¹ V/m² where it is small.", "Where the asymmetry is near 1, Vzz's sign and axis say little."]}, "run_times": {"this_property": ["r²SCAN single point with electric field gradients, 2 runs (9 atoms): 28 s (1,008 k-points) and 47 s (1,920 k-points) on 16 vCPUs (AMD EPYC).", "r²SCAN single point (9 atoms, 486 k-points): 22 s on 16 vCPUs (AMD EPYC).", "Together these used 26 vCPU-minutes."]}}